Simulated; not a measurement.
{"formula": "Rb2CdSnO4", "space_group": "I-4", "property": "band gap", "method": {"name": "HSE06, without phonons or spin–orbit coupling, but for the values that name the coupling", "program": "dft", "known_error": "In our tests on 31 oxides and halides of Zn, Cd, Ga, In, Ge, Sn or Sb, HSE06's gap was nearly always narrower than the measured one, by 0.55 eV on average."}, "notes": ["The change that spin–orbit coupling makes to the gap is from HSE06 made self-consistent with it."], "structure": {"cell": {"a": 6.238, "c": 7.967}, "sites": [["Rb", "2a", 0, 0, 0], ["Rb", "2c", 0, 0.5, 0.25], ["Cd", "2b", 0, 0, 0.5], ["Sn", "2d", 0, 0.5, 0.75], ["O", "8g", 0.1486, 0.2749, 0.6227]], "relaxed_in": "r²SCAN", "starting_structure": "a calculated one, made by putting other elements into a structure from the Materials Project or the Crystallography Open Database and relaxing it with the learned potential PET-OMat"}, "values": {"band_gap_eV": 3.17, "gap_type": "direct", "valence_top_at": "Γ", "conduction_bottom_at": "Γ", "least_direct_gap_eV": 3.17, "band_gap_with_spin_orbit_eV": 3.17, "least_direct_gap_with_spin_orbit_eV": 3.17}, "ground_state": {"method": "r²SCAN", "program": "dft", "energy_above_hull_meV_per_atom": 47, "band_gap_eV": 2.23, "band_gap_with_spin_orbit_eV": 2.23, "magnetic_order": "none"}, "notes_on_the_results": {"notes": ["The remaining notes are on the crystal's structure and ground state.", "The crystal's relaxation began in space group C2 with 8 atoms in the primitive cell, and ended within 0.03 Å of the higher symmetry of space group I-4."]}, "run_times": {"this_property": ["HSE06 single point, 2 runs (8 atoms): 11 s (3×3×3 k-mesh) and 16 s (4×4×4 k-mesh) on 16 vCPUs (Intel Xeon).", "HSE06+SOC single point (8 atoms, 3×3×3 k-mesh): 16 s on 16 vCPUs (AMD EPYC).", "Together these used 11 vCPU-minutes."]}}